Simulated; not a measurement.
{"formula": "LiAt", "space_group": "P6_3mc", "property": "band gap under pressure", "method": {"name": "r²SCAN+rVV10, from cells of slightly less and more volume with the shape and atoms relaxed, at 0 K", "program": "dft", "known_error": "In our tests of r²SCAN on nine mostly stiff crystals without moments, the gap's dE/d ln V was on average 1.0 eV from the measured one and its dE/dP 7 meV per GPa, though a soft crystal's error per GPa can be many times that."}, "notes": ["The slopes leave out spin–orbit coupling, which can change them.", "The remaining notes are on the crystal's structure and ground state.", "Nearly all the compounds of At from which the hull is built are copies of like elements' compounds, so a missing competing phase is likelier than usual.", "Spin–orbit coupling, left out unless a result names it, is strong in At. In our r²SCAN tests it raised four astatides' formation energies by 0.2 eV per At atom, lowered KAtF₄'s by as much, and narrowed the astatides' gaps by up to 0.9 eV.", "The gap in r²SCAN+rVV10 is typically 20 to 30% too narrow, by our tests.", "With spin–orbit coupling a gap in r²SCAN+rVV10 is usually too narrow, so it needn't be nearer the real one than the gap without."], "caution": "Some of these results are doubtful; see the notes after them.", "structure": {"cell": {"a": 4.65, "c": 7.561}, "sites": [["Li", "2b", "1/3", "2/3", 0], ["At", "2b", "1/3", "2/3", 0.3765]], "relaxed_in": "r²SCAN+rVV10", "starting_structure": "a guess, made by putting other elements into another crystal's structure, with its cell estimated from like compounds, by learned potentials and a fit to DFT's volumes"}, "values": {"gap_slope_with_pressure_meV_per_GPa": 109, "gap_slope_with_log_volume_eV": -1.66, "least_direct_gap_slope_with_log_volume_eV": -1.66, "hydrostatic_bulk_modulus_GPa": 15.2}, "ground_state": {"method": "r²SCAN+rVV10", "program": "dft", "energy_above_hull_meV_per_atom": 10, "band_gap_eV": 3.75, "band_gap_with_spin_orbit_eV": 2.85, "magnetic_order": "none"}, "notes_on_the_results": {"notes": ["With 2% less and more volume (steps of 0.02 in ln V), and the shape and atoms relaxed, the pressure changes by +0.32 and −0.29 GPa, which is a bulk modulus of 15.2 GPa. Each 1% of volume changes a by 0.34% and c by 0.31%.", "The r²SCAN+rVV10 gap changes by +34 meV when squeezed and by −33 meV when stretched, so dE/d ln V is −1.66 eV and dE/dP is 108.9 meV per GPa.", "The gap stays direct, so the least direct gap has nearly the same slope.", "Its elastic constants didn't settle whether the structure is mechanically stable, and these results are for it with its symmetry kept.", "The remaining notes are on the crystal's structure and ground state.", "The crystal lies 10 meV per atom above another structure of this formula, one built by analogy with a form of LiI, in space group P6_3/mmc."]}, "run_times": {"this_property": ["r²SCAN+rVV10 relaxation in a fixed cell, 5 runs (4 atoms, 320 k-points): from 24 s (1 step) to 55 s (3 steps) on 4 vCPUs (Intel Xeon), summing to 3.1 min.", "r²SCAN+rVV10 single point with band energies, 3 runs (4 atoms, 75 k-points): from 12 s (bands at 21 k-points) to 18 s (bands at 39 k-points) on 4 vCPUs (Intel Xeon), summing to 43 s.", "Together these used 15 vCPU-minutes."]}}